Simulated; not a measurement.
{"material": "amorphous Hf₆₅Al₃₅ oxynitride with 50% N", "nominal_atomic_percent": {"Al": 14.23, "Hf": 26.42, "N": 29.67, "O": 29.67}, "how_its_cells_were_made": "The learned potential PET-MAD-S 1.6 cooled 6 melts of about 101 atoms (starting temperature 4300 to 4400 K) at 95 to 97 K/ps, with its pressure corrected to DFT's, to 45% of their starting temperature, and then to 300 K in a few ps. VASP, in r²SCAN+rVV10 without spin, then relaxed each glass's atoms and volume at 0 K. Springs kept the hot anions from pairing. So fast a quench leaves more disorder than a real glass has, and the composition may really crystallise or unmix.", "cell": "Number 2 of 6. One cell's values scatter about the glass's.", "atoms_in_the_cell": {"Al": 14, "Hf": 27, "N": 30, "O": 30}, "structure": {"method": "A learned potential's quench, last relaxed in r²SCAN+rVV10 by our DFT code.", "cubic_cell_side_angstrom": 10.752, "positions_angstrom": {"Al": [[7.24, 0.89, 9.53], [2.81, 3.15, 2.55], [3.31, 2.96, 5.52], [3.32, 2.0, 10.5], [0.42, 3.12, 0.9], [7.88, 9.13, 4.51], [4.79, 6.88, 7.34], [2.3, 0.2, 9.13], [4.43, 4.96, 3.64], [2.4, 5.78, 9.12], [4.86, 4.42, 10.15], [8.76, 3.23, 9.65], [1.33, 8.08, 10.62], [3.11, 9.77, 1.5]], "Hf": [[3.82, 6.57, 1.24], [9.81, 9.11, 8.62], [4.2, 8.28, 4.44], [9.58, 6.43, 0.6], [4.45, 0.36, 6.96], [5.83, 0.11, 3.36], [8.29, 4.53, 4.63], [6.43, 3.12, 1.58], [7.07, 9.04, 7.44], [2.55, 0.1, 4.24], [10.01, 6.11, 8.19], [0.87, 2.82, 8.03], [8.28, 1.54, 6.47], [2.3, 5.45, 6.23], [0.89, 5.6, 2.74], [7.73, 9.45, 0.92], [2.11, 8.66, 7.31], [5.68, 4.15, 6.82], [8.99, 1.06, 3.0], [6.98, 6.37, 9.58], [10.62, 10.4, 5.87], [4.82, 9.41, 9.79], [0.51, 2.58, 4.64], [0.18, 9.1, 2.81], [10.36, 0.43, 0.03], [6.92, 6.8, 2.59], [10.11, 6.94, 5.08]], "N": [[4.07, 4.61, 5.36], [0.35, 0.48, 3.98], [10.29, 7.18, 2.45], [8.7, 10.42, 9.95], [2.56, 8.96, 3.3], [4.95, 6.67, 3.16], [9.46, 10.12, 1.78], [8.81, 10.11, 7.06], [1.01, 5.01, 8.22], [0.69, 10.18, 9.16], [9.73, 8.91, 4.56], [7.23, 3.31, 5.89], [5.63, 7.83, 8.71], [2.54, 1.99, 8.81], [2.71, 2.11, 4.07], [3.48, 7.57, 6.2], [6.79, 9.05, 2.89], [10.33, 1.74, 6.52], [8.74, 5.14, 9.63], [7.66, 7.38, 0.64], [7.04, 1.47, 2.44], [10.45, 7.51, 9.96], [1.91, 10.35, 6.15], [0.13, 7.87, 7.03], [3.49, 9.88, 8.29], [4.58, 10.34, 5.03], [6.15, 0.09, 8.06], [4.11, 8.45, 0.67], [10.5, 2.51, 9.88], [1.65, 3.52, 6.11]], "O": [[4.08, 0.22, 2.42], [9.19, 2.66, 4.21], [3.28, 0.22, 10.69], [10.09, 1.89, 1.56], [7.5, 2.48, 10.69], [8.05, 2.11, 8.37], [10.18, 4.99, 4.12], [9.23, 5.59, 6.39], [6.59, 8.59, 5.63], [2.91, 5.06, 2.66], [6.25, 10.54, 10.74], [5.69, 5.54, 0.52], [0.97, 3.49, 2.81], [8.04, 6.67, 4.24], [5.98, 4.6, 8.85], [8.26, 7.6, 8.39], [3.3, 5.14, 10.46], [10.72, 4.82, 0.99], [7.78, 0.23, 4.67], [1.35, 6.41, 4.71], [3.66, 5.56, 7.88], [2.31, 7.55, 9.2], [7.31, 4.65, 2.72], [1.3, 9.57, 0.96], [4.86, 2.8, 0.03], [6.12, 6.03, 6.59], [4.71, 3.46, 2.67], [2.21, 2.63, 0.94], [1.83, 6.86, 1.11], [4.47, 2.34, 6.69]]}}, "density": {"method": "The volume that VASP's r²SCAN+rVV10 gave after the learned potential's quench.", "known_error": "It was 4% from the measured density (root mean square) in 45 oxide glasses and dense films.", "g_per_cm3": 8.15}, "thermal_conductivity": {"method": "Calculated by the harmonic theory of Allen and Feldman, in r²SCAN+rVV10 without spin, by our plane-wave PAW DFT code. That relaxed the cell's atoms again at its volume, to 0.003 eV/Å, and found its force constants by perturbation theory, at 500 eV and Γ. They were interpolated to 4×4×4 wavevectors, with the long-ranged forces of the Born charges. A mode's diffusivity sums its couplings to the others by the heat flux, and we gave that sum's delta function a Gaussian's standard deviation of 1.3 meV, which is four spacings of the lower half of the modes. The modes have Bose–Einstein statistics, and the structure is frozen at every temperature. Anharmonicity, the long free paths of sound waves, any electrons' heat and a film's interfaces are left out.", "known_error": "It usually reads low, and it failed its check on films. For about 55 bulk oxide glasses at room temperature, it gave a median 0.8 of the measured value, and 0.65 to 1.1 for eight in ten. About a quarter of those were measured as diffusivities, which we multiplied by our own heat capacities. For 19 oxide and nitride films the median was 0.8 too, but that range was 0.5 to 1.6, and it predicted the changes between one laboratory's films no better than assuming none. In–Zn and In–Ga–Zn oxides read 0.45 to 0.75, and no oxide of Hf or Zr could be checked. Other temperatures are nearly unchecked, and the cold values can be much lower still, as Si₃N₄'s was at 100 K.", "at_300_k_w_per_m_k": 0.755, "along_x_y_and_z_at_300_k_w_per_m_k": [0.762, 0.74, 0.764], "by_temperature_w_per_m_k": {"100 K": 0.354, "150 K": 0.491, "200 K": 0.602, "250 K": 0.689, "300 K": 0.755, "400 K": 0.841, "500 K": 0.891, "600 K": 0.921}}, "dielectric_response": {"method": "Perturbation theory in r²SCAN+rVV10 by our DFT code, on a shifted 2×2×2 mesh, with the ions' part from the harmonic modes at Γ. One soft mode can dominate that part in a cell.", "known_error": "These weren't themselves checked against measurements. In 356 oxide cells both constants were a median 2% above those of a method in VASP, whose static constant erred by about 25% against measured oxides. That one was 1.6 to 1.8 times too high for five of nine films with much La or Zr, and only 0.4 to 0.6 of the four highest measured constants, those of Nb₂O₅, SrTa₂O₆, LaLuO₃ and a bismuth borate.", "electronic_dielectric_constant": 5.31, "static_dielectric_constant": 20.2, "mean_born_charges_e": {"Al": 2.92, "Hf": 4.66, "N": -3.1, "O": -2.46}}, "run_times": ["r²SCAN+rVV10 relaxation, perturbation theory with a field and Allen–Feldman sums in our DFT code (101 atoms): 866 s on 16 vCPUs (AMD EPYC)."]}